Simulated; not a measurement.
{"formula": "CaLa6Mg5", "space_group": "Cmmm", "property": "relaxed structure and formation energy", "method": {"name": "r²SCAN", "program": "dft", "known_error": "On alloys and other crystals with few anions or none in our tests, it missed measured formation enthalpies by 0.05 eV per atom and volumes by 1.5% on average. Its competing phases and elements may have used any of our builds. Put on one zero, their energies agreed within 0.13 meV per atom in nine of ten, but about one magnetic run in fifty ended in another state."}, "notes": ["A learned potential took the relaxation's first steps, and DFT finished it. No distortion of lower symmetry was looked for, except any that an order of spins or orbitals brings, so the crystal may be unstable against one.", "The hull is built from a list of measured and predicted phases of these elements, in the same method. Most of those were relaxed by a learned potential and then loosely by DFT, which in a few left the potential's cell as it was.", "The states at the Fermi level are averaged over about 0.1 eV.", "A label such as La1 counts that element's sites, in the structure's order.", "The formation energy is relative to fcc Ca, double hcp La and hcp Mg.", "Our list of phases has no other structure of this formula, so none was compared."], "values": {"formation_energy_eV_per_atom": -0.08, "energy_above_hull_meV_per_atom": 26, "cohesive_energy_eV_per_atom": 2.93, "band_gap_eV": 0.0, "states_at_fermi_level_per_eV_per_atom": 1.02, "unenhanced_sommerfeld_coefficient_mJ_per_K2_per_mol_of_atoms": 2.4, "density_g_per_cm3": 4.21, "volume_Å3_per_atom": 32.67, "magnetic_order": "none", "dimensions_of_bonding": 3, "is_polar": false, "nearest_neighbours_Å": {"La–Mg": 3.4, "Ca–La": 3.56}, "neighbours": {"Ca": "8 La (4 at 3.56 and 4 at 3.61 Å) and 6 Mg (4 at 3.96 and 2 at 4.03 Å)", "La1": "6 Mg (2 at 3.40, 2 at 3.41 and 2 at 3.49 Å), 2 Ca at 3.56 Å and 5 La (1 at 3.77 and 4 at 4.09 Å)", "La2": "7 Mg at 3.40 to 3.54 Å, 1 Ca at 3.61 Å and 6 La at 3.89 to 4.17 Å", "Mg1": "8 La (4 at 3.41 and 4 at 3.53 Å), 4 Mg at 4.01 Å and 2 Ca at 4.03 Å", "Mg2": "8 La (2 at 3.49, 4 at 3.53 and 2 at 3.54 Å) and 2 Ca at 3.96 Å", "Mg3": "8 La (4 at 3.40 and 4 at 3.45 Å) [cube]"}, "lowest_mixture_of_other_formulas": [{"formula": "LaMg", "space_group": "Pm-3m", "share_of_atoms": 0.389, "formation_energy_eV_per_atom": -0.125, "structure_is_from": "the Materials Project"}, {"formula": "CaLaMg2", "space_group": "Fm-3m", "share_of_atoms": 0.333, "formation_energy_eV_per_atom": -0.12, "structure_is_from": "the Materials Project"}, {"formula": "La4Mg", "space_group": "I4/mmm", "share_of_atoms": 0.278, "formation_energy_eV_per_atom": -0.065, "structure_is_from": "the Materials Project"}], "energy_above_that_mixture_meV_per_atom": 26}, "structure": {"cell": {"a": 5.686, "b": 17.119, "c": 8.056}, "sites": [["Ca", "2a", 0, 0, 0], ["La", "4l", 0, 0.5, 0.2657], ["La", "8n", 0, 0.1719, 0.2587], ["Mg", "2d", 0, 0, 0.5], ["Mg", "4i", 0, 0.3388, 0], ["Mg", "4j", 0, 0.3351, 0.5]], "relaxed_in": "r²SCAN", "before_relaxation": {"source": "a calculated one from the Alexandria database", "space_group": "Cmmm", "cell": {"a": 5.668, "b": 17.047, "c": 8.018}, "sites": [["Ca", "2a", 0, 0, 0], ["La", "4l", 0, 0.5, 0.2651], ["La", "8n", 0, 0.1713, 0.2578], ["Mg", "2d", 0, 0, 0.5], ["Mg", "4i", 0, 0.3381, 0], ["Mg", "4j", 0, 0.3343, 0.5]]}}, "notes_on_the_results": {"notes": ["The relaxed crystal is itself among the listed phases, one from Alexandria.", "No lower state came from starting with parallel or opposed spins."]}, "run_times": {"relaxation_and_ground_state": ["The learned potential PET-MAD, first guess at the structure, which DFT may not use (12 atoms): 15 s on 4 vCPUs (AMD EPYC).", "r²SCAN single point, 8 runs (12 atoms): from 14 s (72 k-points, light settings) to 50 s (72 k-points, spin-polarised, light settings) on 4 vCPUs (AMD EPYC), summing to 4.6 min.", "r²SCAN single point, 4 runs: from 12 s (12 atoms, 216 k-points) to 25 s (24 atoms, 36 k-points, spin-polarised, light settings) on 16 vCPUs (AMD EPYC), summing to 70 s.", "r²SCAN relaxation (12 atoms, 120 k-points, 5 steps): 16 s on 16 vCPUs (AMD EPYC).", "r²SCAN single point with band energies (12 atoms, 144 k-points, bands at 118 k-points): 22 s on 16 vCPUs (AMD EPYC).", "Together these used 48 vCPU-minutes."]}}